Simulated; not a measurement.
{"formula": "YScSi2", "space_group": "Amm2", "property": "Bader charges", "method": {"name": "r²SCAN, with Bader's analysis of the density", "program": "our DFT code", "known_error": "In our tests on over 100 crystals, our DFT code's and VASP's mean charges of an element differed by 0.01 e in the median, and by about 0.3 e at most, in perchlorates, where our DFT code's match a calculation with all the electrons."}, "notes": ["A Bader charge is not an oxidation state: in a salt it's usually smaller, and in an alloy it also counts how the atoms share the space.", "Our own script averages the atoms' charges, and gives any maximum of the density on a bond between two like atoms of a non-metal or metalloid to those atoms.", "Electrons between the atoms, as in an electride, count as an atom's unless the density has a maximum there."], "structure": {"cell": {"a": 3.758, "b": 4.148, "c": 10.257}, "sites": [["Y", "2a", 0, 0, 0], ["Sc", "2b", 0.5, 0, 0.2791], ["Si", "2a", 0, 0, 0.7204], ["Si", "2b", 0.5, 0, 0.5657]], "relaxed_in": "r²SCAN", "starting_structure": "a calculated one from the Open Quantum Materials Database"}, "values": {"mean_charges_e": {"Y": 1.51, "Sc": 1.46, "Si": -1.49}, "mean_basin_volumes_Å3": {"Y": 15.9, "Sc": 12.7, "Si": 25.7}}, "ground_state": {"method": "r²SCAN", "program": "our DFT code", "energy_above_hull_meV_per_atom": 32, "magnetic_order": "none"}, "run_times": {"this_property": ["Our DFT code, r²SCAN single point with Bader charges (4 atoms, 2,646 k-points): 28 s on 4 vCPUs (AMD EPYC)."]}}